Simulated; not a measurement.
{"formula": "MnPdPt2", "space_group": "P4/mmm", "property": "magnetocrystalline anisotropy and orbital moments", "method": {"name": "r²SCAN with spin–orbit coupling, in the projected form, by second variation, summed by tetrahedra", "program": "dft", "known_error": "On 20 ferromagnetic metals in our tests, given their measured structures and orders, it had the measured easy direction for 16 and the anisotropy constant within a factor of two for 10, but another order can reverse its sign. r²SCAN has no unique form for spins that can tilt. On 60 random magnets with small cells, in the DFT code but with smearing, older PAW data and coarser k-meshes, the spin–orbit part in its multicollinear form, which we trust less, differed from the projected form's by a median of 21%, and had the other sign for 6. In the projected form, second variation came within 10% of self-consistent runs for 56 of the 58 of those that had both."}, "notes": ["In the calculated order, spins are opposed in all of the Mn–Mn pairs at 2.77 Å and in none at 3.91 Å. The real crystal's pattern can be another.", "With so heavy an element, second variation can be a third off a self-consistent result.", "The anisotropy is for 0 K, and includes the dipolar energy. We haven't tested the orbital moments against measurements.", "The remaining notes are on the crystal's structure and ground state.", "r²SCAN can give a metal moments that are too large, or that the real one lacks, and can choose the wrong order."], "caution": "The crystal's structure or ground state is in some doubt; see the notes after the results.", "structure": {"cell": {"a": 2.766, "c": 7.769}, "sites": [["Mn", "1a", 0, 0, 0], ["Pd", "1b", 0, 0, 0.5], ["Pt", "2h", 0.5, 0.5, 0.2377]], "relaxed_in": "r²SCAN", "starting_structure": "a calculated one from the Alexandria database"}, "values": {"anisotropy_constant_MJ_per_m3": 6.03, "anisotropy_energy_meV_per_magnetic_atom": 2.2, "easy_axis": "c", "direction_is_clear_of_the_k_point_error": true, "orbital_moments_μB": {"spins along c": {"Mn": 0.043}, "spins along a": {"Mn": 0.044}}}, "ground_state": {"method": "r²SCAN", "program": "dft", "energy_above_hull_meV_per_atom": 30, "magnetic_order": "antiferromagnetic"}, "notes_on_the_results": {"notes": ["Spin–orbit coupling is added to the collinear state by second variation. In r²SCAN the spin moments within atomic spheres are Mn ±3.94 μB.", "The easy axis is c. Spins at right angles to it, along a, cost 2.24 meV per magnetic atom more, so K = 6.03 MJ/m³, to within about 0.13 from the k-points and how they are summed.", "In meV per magnetic atom, the energy along a less that along c is made of +2.20 from spin–orbit coupling in second variation with smearing, −0.05 from removing the smearing and +0.08 from the dipolar fields between the atoms (without a sample's shape). Half the change in each element's spin–orbit energy is Mn −0.61, Pd −0.21, Pt +2.64. That splits what two elements cause together equally between them, and would add up to the first part if second order were exact.", "Orbital moments are means over a site's atoms, projected on orthogonalised (Löwdin) atomic orbitals, in second variation, and positive where parallel to the atom's spin.", "The dipolar part is summed over the spin density of the run without spin–orbit coupling. It leaves out each atom's field on itself, taking an atom to be all the points that lie nearest to it.", "In its projected form, r²SCAN sees the spin density only along the direction that is being tested, so a tilt of the spins away from that direction has no exchange field.", "The finest k-mesh has 4,096 points. The directions' energies are summed on it by tetrahedra, which have no smearing but converge more slowly with the k-mesh. The density, the spin and orbital moments and the elements' shares have a Gaussian smearing of 0.1 eV. The PAW data and the cutoff, of 627 eV, are the defaults of the DFT code.", "The remaining notes are on the crystal's structure and ground state.", "Another structure of this formula, one from Alexandria in space group P4/mmm too but with its atoms arranged differently, lies 30 meV per atom below the crystal."]}, "run_times": {"this_property": ["r²SCAN single point (8 atoms, 512 k-points, spin-polarised): 64 s on 4 vCPUs (Intel Xeon).", "NumPy and SciPy, dipolar sum over the spin density: 9 s on 4 vCPUs (Intel Xeon).", "r²SCAN single point with force-theorem magnetic anisotropy, continued from the converged state, 2 runs (8 atoms, 512 k-points, spin-polarised): 2.9 min and 8.8 min (4,096-point k-mesh for the non-self-consistent bands) on 4 vCPUs (Intel Xeon).", "Together these used 52 vCPU-minutes."]}}